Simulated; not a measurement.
{"formula": "SrPdF5", "space_group": "C2/c", "property": "altermagnetism and spin splitting", "method": {"name": "r²SCAN", "program": "dft", "known_error": "Its classing of a given order agreed with a second analysis for all 137 antiferromagnets in our tests, and r²SCAN overstated the largest splitting by 40% in the one metal that we set against photoemission (Yang et al., arXiv:2405.12575)."}, "notes": ["These values belong to the calculated collinear order, which may well not be the real one, and another order would have others.", "A mean splitting is over a k-mesh with points where symmetry allows no splitting, which in our tests made it typically 5% too low, and can hide most of a small one.", "The remaining notes are on the crystal's structure and ground state.", "r²SCAN can choose the wrong magnetic order, or give one to a crystal that really has none."], "caution": "Some of these results are doubtful; see the notes after them.", "structure": {"cell": {"a": 9.561, "b": 6.575, "c": 8.405, "beta": 116.18}, "sites": [["Sr", "4e", 0, 0.4534, 0.25], ["Pd", "4a", 0, 0, 0], ["F", "4e", 0, 0.0707, 0.25], ["F", "8f", 0.0079, 0.2987, 0.9771], ["F", "8f", 0.2248, 0.0136, 0.6141]], "relaxed_in": "r²SCAN", "starting_structure": "a calculated one from the Alexandria database"}, "values": {"is_altermagnet": true, "largest_spin_moment_within_a_sphere_μB": 0.49, "wave_type": "d", "mean_splitting_in_the_top_1_eV_of_filled_states_eV": 0.005, "mean_splitting_in_the_bottom_1_eV_of_empty_states_eV": 0.002, "largest_splitting_in_those_filled_states_eV": 0.02, "is_clearly_below_other_sorts_of_order": false, "best_other_order_less_best_altermagnet_meV_per_magnetic_atom": -0.1}, "ground_state": {"method": "r²SCAN", "program": "dft", "energy_above_hull_meV_per_atom": 27, "magnetic_order": "antiferromagnetic"}, "notes_on_the_results": {"notes": ["In the calculated order, spins are opposed in all of the Pd–Pd pairs at 4.20 Å and in half at 5.80 Å. The real crystal's pattern can be another.", "It is an altermagnet, of d-wave type. No translation or inversion takes one spin's atoms to the other's, but a twofold rotation does. So the two spins' bands are split, with a sign that changes across two surfaces through Γ. Of the orders that were searched, the best that isn't an altermagnet lies within 0.5 meV per Pd of it, which is too close to rank. That compares the best order of each sort on the structure and k-points of the search's rougher runs, and so leaves out what each gains by relaxing. An order that alternates from cell to cell is no altermagnet. For each of the 5 distinct ways to double the cell, the one that is most like this order was also run, with no atom moved from this order's own relaxed structure. The lowest of those, which alternates across the (110) planes, lies within 0.5 meV per Pd of it, which is too close to rank. The energy that is given for the best other order counts the lowest of the doubled cells too.", "The splittings leave out spin–orbit coupling, and are between each band and the same band of the other spin at its k-point. The largest splitting found in the top 1 eV of the filled states is 0.020 eV, between −1.01 and −0.99 eV from the valence top, at a point near k = (0.43, 0.43, −0.2). Bands are paired in order of energy, which understates a splitting where they cross. Here k is in the reciprocal axes of the conventional cell.", "The remaining notes are on the crystal's structure and ground state.", "Without a U, the gap in r²SCAN of a compound with moments on an open d shell can be several times too narrow."]}, "run_times": {"this_property": ["r²SCAN single point, 6 runs (spin-polarised): from 13 s (14 atoms, 96 k-points) to 29 s (28 atoms, 48 k-points) on 16 vCPUs (AMD EPYC), summing to 2.1 min."]}}